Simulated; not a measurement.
{"formula": "C23H30O9", "space_group": "P1", "property": "band gap", "method": {"name": "HSE06, without phonons or spin–orbit coupling, but for the values that name the coupling", "program": "dft", "known_error": "In our tests on crystals of molecules or rare-gas atoms, HSE06's gap was 2 to 4.6 eV narrower than our G₀W₀'s and 3.8 narrower than one measured band gap, though 0.3 above one edge of absorption."}, "notes": ["HSE06's band edges were sought on its k-mesh, at points where the ground state's bands lie at or near their edges, and where its own levels pointed to a narrower gap. So a place that symmetry doesn't fix is usually taken from those bands, and is only rough.", "Coordinates of k are in the reciprocal axes of the conventional cell."], "caution": "The crystal's structure or ground state is in some doubt; see the notes after the results.", "values": {"band_gap_eV": 4.99, "gap_type": "indirect", "valence_top_at": "Γ", "conduction_bottom_at": "zone-boundary point k = (0.5, 0.5, 0)", "least_direct_gap_eV": 5.02, "least_direct_gap_at": "near k = (0.4, 0.27, 0.27)", "band_gap_with_spin_orbit_eV": 4.99}, "structure": {"cell": {"a": 8.073, "b": 8.246, "c": 9.524, "alpha": 68.88, "beta": 76, "gamma": 69.11}, "sites": [["C", "1a", 0, 0, 0], ["C", "1a", -0.0357, 0.8465, 0.7129], ["C", "1a", 0.0025, 0.3354, 0.1699], ["C", "1a", 0.124, 0.6295, 0.3057], ["C", "1a", 0.1614, 0.7598, 0.7056], ["C", "1a", 0.1994, 0.2695, 0.1235], ["C", "1a", 0.2411, 0.5919, 0.6939], ["C", "1a", 0.2495, 0.4762, 0.406], ["C", "1a", 0.4335, 0.502, 0.6712], ["C", "1a", 0.4962, 0.824, 0.9388], ["C", "1a", 0.4845, 0.4132, 0.547], ["C", "1a", 0.5116, 1.0127, 0.8728], ["C", "1a", 0.5059, 0.5613, 0.8848], ["C", "1a", 0.5181, 0.9383, 0.3994], ["C", "1a", 0.555, 0.4908, 0.7519], ["C", "1a", 0.6028, 0.0867, 0.3177], ["C", "1a", 0.6772, 0.3778, 0.478], ["C", "1a", 0.7271, 0.2899, 0.3517], ["C", "1a", 0.7509, 0.4039, 0.716], ["C", "1a", 0.809, 0.3695, 0.5642], ["C", "1a", 0.909, 0.5162, 0.0682], ["C", "1a", 0.9214, 0.2375, 0.2937], ["C", "1a", 0.9666, 0.1735, 0.8718], ["H", "1a", 0.0014, 0.1076, 0.3609], ["H", "1a", -0.0186, 0.6138, 0.0486], ["H", "1a", 0.0478, 1.0217, 0.0875], ["H", "1a", 0.1069, 0.8949, 0.9594], ["H", "1a", 0.0192, 0.5845, 0.2927], ["H", "1a", 0.0658, 0.741, 0.356], ["H", "1a", 0.1575, 0.5163, 0.6885], ["H", "1a", 0.2005, 0.6808, 0.1973], ["H", "1a", 0.2276, 0.2878, 0.0015], ["H", "1a", 0.2428, 0.8414, 0.7039], ["H", "1a", 0.2584, 0.1268, 0.184], ["H", "1a", 0.2683, 0.3487, 0.1458], ["H", "1a", 0.3662, 0.5757, 0.9326], ["H", "1a", 0.3786, 0.1044, 0.8465], ["H", "1a", 0.3798, 1.0037, 0.4395], ["H", "1a", 0.4501, 0.2855, 0.5893], ["H", "1a", 0.5506, 0.0505, 0.9556], ["H", "1a", 0.5187, 0.8666, 0.3231], ["H", "1a", 0.5896, 0.4725, 0.9741], ["H", "1a", 0.6041, 1.0272, 0.7681], ["H", "1a", 0.5828, 0.8434, 0.4981], ["H", "1a", 0.6486, 0.3849, 0.2604], ["H", "1a", 0.8265, 0.4877, 0.7223], ["H", "1a", 0.7709, 0.5736, 0.1122], ["H", "1a", 0.9141, 0.5045, -0.0439], ["H", "1a", 0.8803, 0.957, 0.0476], ["H", "1a", 0.8972, 0.7609, 0.6982], ["H", "1a", 0.9312, 0.978, 0.6248], ["H", "1a", 0.9051, 0.8743, 0.821], ["H", "1a", 0.9483, 0.2918, 0.5435], ["O", "1a", 0.0758, 0.255, 0.8076], ["O", "1a", 0.2414, 0.3218, 0.463], ["O", "1a", 0.3765, 0.5336, 0.4273], ["O", "1a", 0.4498, 0.7534, 0.0714], ["O", "1a", 0.5337, 0.7404, 0.8317], ["O", "1a", 0.6127, 0.1648, 0.1827], ["O", "1a", 0.6646, 0.1303, 0.4155], ["O", "1a", 0.7481, 0.5269, 0.4398], ["O", "1a", 0.8001, 0.2305, 0.8348]], "relaxed_in": "r²SCAN+rVV10", "starting_structure": "a measured one from the Crystallography Open Database"}, "ground_state": {"method": "r²SCAN+rVV10", "program": "dft", "energy_above_hull_meV_per_atom": 208, "band_gap_eV": 4.04, "magnetic_order": "none"}, "notes_on_the_results": {"notes": ["Spin–orbit coupling doesn't change the gap in r²SCAN on this structure, and so is taken not to change HSE06's.", "The remaining notes are on the crystal's structure and ground state.", "The crystal's relaxation moved far from the starting structure.", "Its volume ends 12% smaller and its cell's c ends 7% shorter than in the measured structure from which it began. The calculation leaves out thermal and zero-point expansion."]}, "run_times": {"this_property": ["HSE06 single point with band energies (62 atoms, 12 k-points, bands at 7 k-points): 85 s on 16 vCPUs (AMD EPYC).", "r²SCAN single point, 2 runs (62 atoms): 10 s (3×3×3 k-mesh) and 35 s (80 k-points) on 16 vCPUs.", "r²SCAN single point with band energies, 2 runs (62 atoms, 3×3×3 k-mesh): 23 s (bands at 44 k-points) and 38 s (bands at 97 k-points) on 16 vCPUs (AMD EPYC).", "r²SCAN+SOC single point with band energies (62 atoms, 3×3×3 k-mesh, with a search for the band edges over many further k-points): 3.3 min on 16 vCPUs (Intel Xeon).", "Together these used 1.7 vCPU-hours.", "Of these, the runs added for a study of the band edges with spin–orbit coupling (methods run: r²SCAN, r²SCAN+SOC) used 81 vCPU-minutes.", "A calculation may also rest on runs that weren't added for it."]}}